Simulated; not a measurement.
{"material": "amorphous SiO₂/largely crystalline HfO₂ with an oxide layer of 50% Ca and 50% Dy", "family": "dipole layers between amorphous silica and largely crystalline hafnia", "design": {"dopant": "Ca", "codopant": "Dy", "share": 50}, "added_cations_1e14_per_cm2": {"Ca": 3.63, "Dy": 3.63}, "method": "Learned potentials made this structure. NEP89 quenched the two films, and PET-MAD relaxed them, and then, with every mass set to 25 u, melted the middle of the stack at 5000 K, held it at 3200 K for 4.5 ps, cooled it to 1400 K in 9 ps and then to 100 K, and relaxed it. r²SCAN in our DFT code at 500 eV (PAW, Γ point, dipole correction) then relaxed it for up to 12 steps, towards 0.12 eV/Å. Atoms tagged 0 stayed where the potentials put them, and those tagged 2 moved as one body. The undoped stacks' and crystalline oxides' values were calculated beforehand in our DFT code, with the same PAW files. A threshold shift is the vacuum step of a blank, which is the same stack with a layer of HfO₂, less this stack's. The learned potential is poor for open 4f shells, so it melted Y in place of Dy, and only the DFT relaxation tells the two apart. There Dy is trivalent, with its 4f electrons held in the core, so their levels are left out of the gap.", "check_against_measurements": "This method missed its check: for six elements, differences between mean shifts were 0.32 V off, where 0.25 was allowed and predicting no change gives 0.44. That supports a large change's direction, and not its size. The other quantities are unchecked. No measured shift was compared for Ca. Measured with Dy alone, in other stacks: about −0.25 V from a 1 nm cap, of which an unknown share reached the interface (Van Elshocht et al., Journal of Vacuum Science and Technology B 27, 209, 2009).", "limits": "There is no silicon channel, gate metal or fixed charge, and the layer was put at the interface by hand. The potentials have no explicit long-range electrostatics. PET-MAD's energies favour large dipoles more than r²SCAN's do, so it probably exaggerates differences between layers. The slab's free faces can set its gap. The melt's height is fixed by an assumed volume for each oxide, which the added thickness mostly repeats.", "note": "This is one small glass. Its step scatters from glass to glass by 0.6 to 1.2 V, depending on the layer, so only the mean of many is a prediction. A state's shares are as our DFT code divides it among the atoms, and another division would give other shares.", "caution": "Some of these results are doubtful; see the notes after them.", "zero_of_the_shifts": "The blank only adds HfO₂ to HfO₂, which should shift nothing, yet its vacuum step lies 0.26 ± 0.05 V from that of the stack with no layer, for an unknown cause. So the zero of these shifts is unsure by about that much, and those from the blank were mostly more negative than the measured ones.", "threshold_shift_of_all_cells_V": {"mean": -0.68, "standard_error": 0.082, "cells": 128, "mean_from_the_stack_with_no_layer": -0.415}, "r2SCAN": {"vacuum_step_hafnia_less_silica_eV": -0.037, "slab_gap_eV": 4.03, "highest_filled_state_shares": {"Si": 0.0, "O": 0.95, "Hf": 0.04, "Dy": 0.0, "Ca": 0.0}, "lowest_empty_state_shares": {"Si": 0.15, "O": 0.63, "Hf": 0.08, "Dy": 0.11, "Ca": 0.04}, "threshold_shift_V": -1.795, "largest_force_left_eV_per_angstrom": 0.114, "dopants": {"Ca": {"effective_coordination_number": 4.44, "oxygen_bond_angstrom": 2.343, "share_of_its_oxygens_on_Si": 0.94, "share_of_its_oxygens_on_Hf": 0.06}, "Dy": {"effective_coordination_number": 5.04, "oxygen_bond_angstrom": 2.263, "share_of_its_oxygens_on_Si": 0.56, "share_of_its_oxygens_on_Hf": 0.61}}, "Si_O_Si_bridges": 40, "oxygens_on_one_Si": 16, "O_O_bonds": 0}, "structure_from_the_learned_potentials": {"cell_angstrom": [10.5, 10.5, 29.0], "elements": "Si O O O O Si O Si O O O O O O O O Si O O O O Si Si O Si Si Si Si O O O O O O O O O Si O O O Si Si O O O Si O Si Si Si Si O O Si O O O O O O O Si Si O O Si Si O Si O O Hf O O O Hf O O Hf O Hf Hf Hf O O O Hf Hf Hf O O O O O O O O O O O Hf O Hf Hf O O O Hf Hf O Hf O Hf O O O O O Hf Hf O O O O O Hf O O O O Hf Hf O Hf O O O O O O O Hf Hf O Dy Ca O O Ca Dy O Dy O O O Ca O Dy O Ca O", "tags": "111110011001101000000000011101110111111111001001100110110110101100000001212111111121211212121212122122221121111111212222212221112212211122221222111111111111111111", "positions_angstrom": [[1.289, 9.238, 15.35], [4.807, 5.186, 11.303], [9.482, 1.956, 14.169], [1.47, 5.58, 9.831], [4.128, 0.027, 10.399], [8.188, 0.898, 6.823], [1.486, 5.811, 5.174], [2.724, 10.104, 11.179], [0.928, 5.942, 12.361], [5.612, 6.841, 7.17], [10.018, 4.666, 8.433], [7.275, 4.196, 11.456], [1.024, 3.731, 14.192], [2.063, 1.444, 7.794], [8.717, 1.547, 11.297], [3.98, 1.221, 5.845], [5.26, 0.381, 6.416], [0.76, 6.857, 7.489], [5.217, 0.581, 8.016], [10.128, 4.132, 5.927], [8.543, 2.496, 7.149], [6.962, 6.324, 7.969], [1.515, 7.2, 6.083], [6.756, 0.891, 6.011], [4.861, 9.972, 9.125], [1.243, 4.807, 11.27], [10.211, 2.17, 10.955], [10.254, 3.203, 15.019], [9.312, 0.175, 5.848], [4.706, 2.99, 12.978], [6.786, 3.524, 15.784], [2.567, 3.967, 11.742], [3.102, 7.544, 6.297], [6.86, 0.081, 12.309], [6.12, 4.443, 18.114], [1.372, 8.01, 14.284], [6.235, 9.353, 9.747], [10.366, 0.784, 13.471], [1.583, 10.441, 10.038], [10.448, 1.702, 9.41], [6.515, 5.696, 9.38], [7.655, 4.816, 15.384], [1.259, 4.335, 5.887], [4.125, 8.691, 8.431], [0.015, 3.733, 11.092], [7.865, 5.227, 7.103], [2.407, 1.551, 6.164], [8.648, 9.388, 10.486], [6.908, 6.925, 13.478], [0.943, 5.465, 8.31], [9.067, 4.085, 7.182], [7.727, 9.162, 9.128], [3.722, 5.187, 13.815], [0.387, 9.993, 7.713], [8.309, 10.47, 11.698], [0.946, 0.155, 14.485], [1.448, 0.438, 5.468], [0.607, 1.473, 12.172], [6.674, 6.859, 11.837], [7.754, 7.709, 8.402], [3.045, 0.29, 12.576], [8.077, 10.421, 8.168], [6.401, 5.411, 10.987], [4.031, 4.349, 12.441], [0.643, 8.482, 5.53], [5.111, 9.277, 6.091], [0.287, 9.986, 6.09], [4.492, 8.036, 6.975], [2.027, 2.975, 5.43], [0.948, 0.635, 8.714], [1.867, 4.512, 7.39], [9.474, 10.069, 12.832], [8.488, 9.74, 22.288], [7.672, 6.122, 16.374], [4.608, 9.734, 23.774], [8.674, 4.477, 18.251], [10.131, 1.013, 19.586], [3.235, 8.031, 18.256], [8.683, 1.071, 18.154], [2.432, 6.046, 18.244], [6.1, 2.756, 20.038], [4.777, 7.889, 19.686], [0.654, 0.979, 23.385], [2.306, 9.918, 18.369], [7.373, 0.992, 22.004], [1.028, 4.638, 17.856], [5.706, 7.369, 17.892], [5.905, 0.986, 23.398], [7.341, 6.142, 18.517], [3.245, 6.225, 22.294], [0.738, 2.786, 19.568], [1.799, 9.727, 23.812], [8.745, 6.23, 20.149], [4.608, 6.228, 23.775], [3.445, 6.137, 20.07], [1.8, 6.224, 23.812], [0.081, 8.914, 16.366], [7.053, 6.24, 23.826], [1.803, 2.725, 23.811], [8.474, 7.999, 18.222], [4.658, 4.484, 21.81], [0.656, 7.977, 23.389], [4.654, 0.982, 21.813], [0.655, 4.477, 23.388], [1.853, 2.675, 17.628], [3.46, 9.791, 20.135], [4.611, 2.736, 23.767], [9.195, 4.443, 15.038], [7.439, 2.772, 18.538], [9.882, 8.035, 19.733], [0.72, 9.542, 19.627], [4.775, 1.076, 19.688], [6.005, 6.202, 20.062], [10.196, 4.539, 19.537], [9.901, 0.991, 21.801], [3.594, 2.73, 20.238], [9.905, 7.985, 21.805], [4.658, 7.976, 21.816], [9.858, 9.74, 23.759], [5.904, 4.487, 23.4], [8.491, 6.24, 22.294], [0.711, 6.544, 19.353], [7.376, 7.988, 22.008], [7.054, 2.738, 23.82], [7.05, 9.738, 23.817], [8.695, 9.81, 20.118], [4.828, 4.38, 19.76], [5.908, 9.605, 19.623], [2.127, 0.977, 21.997], [9.859, 6.235, 23.767], [8.766, 2.72, 20.134], [8.489, 2.741, 22.289], [3.244, 9.728, 22.295], [0.935, 0.848, 17.99], [7.361, 9.996, 18.305], [2.657, 8.53, 11.444], [9.902, 4.488, 21.804], [2.131, 7.975, 22.004], [7.375, 4.494, 22.009], [2.127, 4.476, 21.998], [3.412, 1.08, 18.201], [9.861, 2.736, 23.761], [5.906, 7.984, 23.402], [3.243, 2.728, 22.29], [2.69, 9.487, 16.174], [4.596, 4.26, 16.112], [2.711, 2.074, 13.791], [0.22, 2.641, 16.418], [8.332, 7.586, 13.823], [5.122, 9.082, 12.226], [1.79, 5.787, 14.438], [6.857, 5.383, 14.055], [8.58, 8.142, 15.897], [3.092, 2.82, 15.979], [3.217, 6.238, 16.271], [6.877, 9.359, 16.465], [0.571, 8.093, 12.144], [5.658, 7.796, 14.132], [4.662, 8.145, 16.179], [3.537, 4.314, 18.145], [6.904, 2.582, 12.831], [6.163, 1.17, 18.119]]}, "structure_after_r2SCAN": {"cell_angstrom": [10.5, 10.5, 29.0], "elements": "Si O O O O Si O Si O O O O O O O O Si O O O O Si Si O Si Si Si Si O O O O O O O O O Si O O O Si Si O O O Si O Si Si Si Si O O Si O O O O O O O Si Si O O Si Si O Si O O Hf O O O Hf O O Hf O Hf Hf Hf O O O Hf Hf Hf O O O O O O O O O O O Hf O Hf Hf O O O Hf Hf O Hf O Hf O O O O O Hf Hf O O O O O Hf O O O O Hf Hf O Hf O O O O O O O Hf Hf O Dy Ca O O Ca Dy O Dy O O O Ca O Dy O Ca O", "tags": "111110011001101000000000011101110111111111001001100110110110101100000001212111111121211212121212122122221121111111212222212221112212211122221222111111111111111111", "positions_angstrom": [[1.151, 9.274, 15.175], [4.673, 4.999, 11.128], [9.283, 2.002, 14.019], [1.439, 5.577, 9.828], [4.108, 0.097, 10.356], [8.188, 0.898, 6.823], [1.486, 5.811, 5.174], [2.735, 10.099, 11.133], [0.84, 5.947, 12.281], [5.612, 6.841, 7.17], [10.018, 4.666, 8.433], [7.18, 4.164, 11.446], [0.827, 3.756, 13.964], [2.063, 1.444, 7.794], [8.612, 1.505, 11.19], [3.98, 1.221, 5.845], [5.26, 0.381, 6.416], [0.76, 6.857, 7.489], [5.217, 0.581, 8.016], [10.128, 4.132, 5.927], [8.543, 2.496, 7.149], [6.962, 6.324, 7.969], [1.515, 7.2, 6.083], [6.756, 0.891, 6.011], [4.861, 9.972, 9.125], [1.126, 4.765, 11.239], [10.098, 2.166, 10.887], [10.062, 3.284, 14.822], [9.312, 0.175, 5.848], [4.574, 2.94, 12.931], [6.784, 3.528, 15.884], [2.424, 3.864, 11.655], [3.102, 7.544, 6.297], [6.762, 0.049, 12.253], [5.86, 4.685, 17.884], [1.286, 8.065, 14.094], [6.224, 9.343, 9.734], [10.214, 0.823, 13.392], [1.546, 10.42, 10.037], [10.421, 1.702, 9.356], [6.489, 5.664, 9.347], [7.521, 4.863, 15.348], [1.259, 4.335, 5.887], [4.125, 8.691, 8.431], [-0.136, 3.74, 11.021], [7.865, 5.227, 7.103], [2.407, 1.551, 6.164], [8.624, 9.352, 10.475], [6.65, 6.823, 13.436], [0.943, 5.465, 8.31], [9.067, 4.085, 7.182], [7.717, 9.158, 9.118], [3.56, 5.186, 13.645], [0.387, 9.993, 7.713], [8.217, 10.445, 11.659], [0.801, 0.236, 14.406], [1.448, 0.438, 5.468], [0.486, 1.465, 12.092], [6.392, 6.762, 11.802], [7.754, 7.709, 8.402], [2.962, 0.228, 12.566], [8.077, 10.421, 8.168], [6.262, 5.327, 10.928], [3.891, 4.271, 12.334], [0.643, 8.482, 5.53], [5.111, 9.277, 6.091], [0.287, 9.986, 6.09], [4.492, 8.036, 6.975], [2.027, 2.975, 5.43], [0.948, 0.635, 8.714], [1.867, 4.512, 7.39], [9.35, 10.066, 12.814], [8.255, 9.912, 22.05], [7.509, 6.249, 16.203], [4.374, 9.905, 23.536], [8.45, 4.654, 18.017], [9.88, 1.197, 19.353], [3.019, 8.177, 18.037], [8.46, 1.218, 17.891], [2.209, 6.207, 18.045], [5.873, 2.932, 19.728], [4.555, 8.065, 19.476], [0.42, 1.15, 23.147], [2.084, 10.078, 18.16], [7.14, 1.163, 21.766], [0.803, 4.835, 17.572], [5.526, 7.578, 17.703], [5.672, 1.158, 23.16], [7.117, 6.324, 18.338], [3.012, 6.396, 22.056], [0.514, 2.984, 19.323], [1.565, 9.898, 23.574], [8.521, 6.401, 19.922], [4.374, 6.399, 23.537], [3.215, 6.299, 19.844], [1.567, 6.395, 23.574], [-0.051, 8.907, 16.18], [6.82, 6.411, 23.588], [1.57, 2.896, 23.573], [8.258, 8.165, 17.988], [4.424, 4.655, 21.572], [0.422, 8.148, 23.151], [4.42, 1.153, 21.575], [0.422, 4.648, 23.15], [1.651, 2.85, 17.451], [3.23, 9.963, 19.899], [4.377, 2.907, 23.529], [9.01, 4.531, 14.814], [7.204, 2.935, 18.194], [9.668, 8.205, 19.504], [0.494, 9.694, 19.394], [4.56, 1.25, 19.444], [5.78, 6.387, 19.874], [9.956, 4.712, 19.305], [9.667, 1.162, 21.563], [3.358, 2.894, 19.995], [9.672, 8.156, 21.567], [4.425, 8.147, 21.578], [9.625, 9.911, 23.521], [5.671, 4.658, 23.162], [8.258, 6.411, 22.055], [0.485, 6.696, 19.146], [7.142, 8.159, 21.77], [6.82, 2.909, 23.582], [6.817, 9.909, 23.579], [8.466, 9.981, 19.871], [4.602, 4.543, 19.54], [5.679, 9.784, 19.396], [1.894, 1.148, 21.759], [9.626, 6.406, 23.528], [8.54, 2.883, 19.86], [8.256, 2.912, 22.051], [3.01, 9.899, 22.057], [0.727, 1.017, 17.8], [7.132, 10.152, 18.068], [2.759, 8.51, 11.309], [9.669, 4.66, 21.566], [1.898, 8.146, 21.766], [7.142, 4.664, 21.771], [1.894, 4.647, 21.76], [3.201, 1.235, 17.954], [9.628, 2.908, 23.523], [5.673, 8.155, 23.164], [3.01, 2.899, 22.052], [2.531, 9.608, 15.98], [4.44, 4.428, 15.942], [2.556, 2.06, 13.738], [0.021, 2.773, 16.233], [8.079, 7.479, 13.707], [5.044, 8.992, 12.168], [1.65, 5.794, 14.364], [6.532, 5.292, 14.074], [8.375, 8.276, 15.692], [2.889, 3.039, 15.784], [3.092, 6.361, 16.074], [6.69, 9.517, 16.209], [0.634, 8.088, 11.929], [5.432, 7.746, 14.05], [4.444, 8.282, 16.01], [3.299, 4.47, 17.935], [6.783, 2.537, 12.795], [5.93, 1.314, 17.856]]}, "notes_on_the_results": {"known_limit": "Where our DFT code holds a lanthanide's 4f shell in the core, it uses pslibrary's PAW files with an added f projector. That projector was set by agreement with VASP, so a repeat in VASP isn't wholly independent. "}, "run_times": ["melt and quench of 2 cells with the learned potential PET-MAD, 64 runs (162 atoms): 2,986 to 5,353 s each on 4 vCPUs (AMD EPYC, Intel Xeon).", "r²SCAN relaxation in our DFT code, 128 runs (162 atoms): 137 to 1,012 s each on 16 vCPUs (AMD EPYC, Intel Xeon).", "HSE06 single point in our DFT code, 4 runs (162 atoms): 480 to 729 s each on 16 vCPUs (AMD EPYC)."]}